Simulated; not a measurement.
{"formula": "CaPd2P2", "space_group": "I4/mmm", "property": "dilute substitutional solute", "of": {"solute": "Al"}, "method": {"name": "r²SCAN supercell, relaxed in a fixed cell and corrected for its strain", "program": "dft", "known_error": "In pure non-magnetic metals, plain r²SCAN missed 22 measured heats of solution by 0.13 eV on average and up to 0.5, 32 changes of volume by 0.6 Å³ and up to 3.8, with transition metals' the worst, and 18 bindings with a vacancy by 0.07 eV and up to 0.2, and all three heats at saturation were 0.3 to 0.7 eV too high; no compound was checked."}, "notes": ["One atom of Al took the place of one of P or Pd or Ca in a supercell of 50 atoms that repeats every 9.3 Å, and the atoms were relaxed in the fixed cell. Each of three unlike sites was calculated."], "caution": "Some of these results are doubtful; see the notes after them.", "structure": {"cell": {"a": 4.143, "c": 9.705}, "sites": [["Ca", "2a", 0, 0, 0], ["Pd", "4d", 0, 0.5, 0.25], ["P", "4e", 0, 0, 0.3884]], "relaxed_in": "r²SCAN", "starting_structure": "a calculated one from the Materials Project"}, "values": {"replaces": "P", "heat_of_solution_from_its_element_eV": -0.32, "chemical_potential_of_the_replaced_atom_for_that_heat_from_its_element_eV": -0.46, "heat_of_solution_at_saturation_eV": 0.9, "change_of_volume_Å3_per_solute_atom": 4.9}, "ground_state": {"method": "r²SCAN", "program": "dft", "energy_above_hull_meV_per_atom": 0, "magnetic_order": "none"}, "notes_on_the_results": {"notes": ["Its heat of solution on P is −0.32 eV, counted from fcc Al (space group Fm-3m), so dissolving it gives off heat. That is for the growth of the host that favours the solute most, with a chemical potential, counted from the element at 0 K, of −0.46 eV for P, in equilibrium with solid Ca₂Pd₄P₃ (structure by analogy). The heat would be 0.13 eV on Pd and 0.85 eV on Ca, in the growth that favours each. So those differences needn't be site preferences. The Al prefers the site of P to that of Pd by 0.58 eV where the host is grown poorest in P or Ca, and the site of P to that of Pd by 0.37 eV where it is poorest in Pd. At saturation the heat on P is 0.90 eV, with chemical potentials, counted from the elements at 0 K, of −1.15 eV for Al and −0.39 eV for P, in equilibrium with solid Ca₂Pd₃P₃ (structure by analogy) and solid PdAl from the Materials Project. That heat depends on how stable solid Ca₂Pd₃P₃ really is, for which only a predicted structure was used. The higher the heat at saturation, the less dissolves.", "With the Al on P, relaxing moves the nearest atoms: 1 P by 0.02 Å inwards; 4 Pd by 0.09 Å outwards. The Al ends 0.17 Å off the site, and as nearest neighbours has 1 P at 2.31 Å and 4 Pd at 2.47 Å. By the cell's stress and the host's bulk modulus, each atom of Al would swell the crystal by 4.9 Å³, or 30% of a mean atom's volume. This state has no moments, and no run started with one on the solute.", "On Pd the Al would change the volume by +2.8 Å³, and has 4 P at 2.46 Å and 4 Pd at 2.83 to 2.87 Å. On Ca it would change the volume by +6.4 Å³, and has 8 Pd at 2.52 to 3.66 Å and 9 P at 2.98 to 3.46 Å.", "No site between the atoms was calculated. Each cell was relaxed again after the Al had been pushed 0.3 Å off its place, so that no symmetry could hold it. That lowered the cell's energy by 0.27 eV for the lone Al on Ca, and the results above are for that form. A lower form may still have been missed. Zero-point motion and the entropy of vibrations are left out.", "The remaining notes are on the crystal's structure and ground state.", "Learned potentials relaxed some other structures of this formula and put them higher, and DFT didn't calculate them, so one may still be lower."]}, "run_times": {"this_property": ["Choice of a supercell: 3 s on 16 vCPUs (AMD EPYC).", "r²SCAN single point, 11 runs: from 20 s (5 atoms, 2,000 k-points) to 4.4 min (50 atoms, 200 k-points) on 16 vCPUs (AMD EPYC), summing to 21 min.", "r²SCAN relaxation in a fixed cell, 10 runs (50 atoms, 3×3×3 k-mesh): from 33 s (4 steps) to 1.7 min (9 steps) on 16 vCPUs (AMD EPYC), summing to 11 min.", "Together these used 8.4 vCPU-hours.", "Its runs, timed or not, include those on the perfect crystal, but not any shared ones behind its elements' energies and its competing phases."]}}